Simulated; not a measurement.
{"formula": "BiCrF5", "space_group": "C2/c", "property": "band gap and magnetic moments under pressure", "method": {"name": "r²SCAN+U (U = 1 eV on Cr), from cells of slightly less and more volume with the shape and atoms relaxed, at 0 K", "program": "dft", "known_error": "In our tests of r²SCAN on nine mostly stiff crystals without moments, the gap's dE/d ln V was on average 1.0 eV from the measured one and its dE/dP 7 meV per GPa, though a soft crystal's error per GPa can be many times that, and those tests say nothing of a magnet's slopes."}, "notes": ["The slopes leave out spin–orbit coupling, which can change them.", "The remaining notes are on the crystal's structure and ground state.", "In our tests on five chlorides and bromides, the gap in r²SCAN with a U was up to 1.5 eV too narrow. We have tested no fluoride, whose gap may be several eV too narrow.", "With spin–orbit coupling a gap in r²SCAN+U is usually too narrow, so it needn't be nearer the real one than the gap without.", "r²SCAN+U can choose the wrong magnetic order, or give one to a crystal that really has none."], "caution": "Some of these results are doubtful; see the notes after them.", "structure": {"cell": {"a": 9.121, "b": 7.379, "c": 7.493, "beta": 113.82}, "sites": [["Bi", "4e", 0, 0.4485, 0.25], ["Cr", "4a", 0, 0, 0], ["F", "4e", 0, 0.0986, 0.25], ["F", "8f", 0.0011, 0.3264, 0.945], ["F", "8f", 0.2351, 0.0117, 0.6198]], "relaxed_in": "r²SCAN+U (U = 1 eV on Cr)", "starting_structure": "a calculated one from the Alexandria database"}, "values": {"gap_slope_with_pressure_meV_per_GPa": null, "gap_slope_with_log_volume_eV": null, "least_direct_gap_slope_with_log_volume_eV": null, "log_moment_slope_with_log_volume": null, "hydrostatic_bulk_modulus_GPa": null}, "ground_state": {"method": "r²SCAN+U", "program": "dft", "energy_above_hull_meV_per_atom": 136, "band_gap_eV": 2.14, "band_gap_with_spin_orbit_eV": 1.53, "magnetic_order": "antiferromagnetic"}, "notes_on_the_results": {"notes": ["Under pressure the cell has a strain that costs next to nothing, so no slope is given.", "Its elastic constants didn't settle whether the structure is mechanically stable, and these results are for it with its symmetry kept."]}, "run_times": {"this_property": ["r²SCAN+U relaxation in a fixed cell, 7 runs (28 atoms, 100 k-points, spin-polarised): from 1.9 min (3 steps) to 6.4 min (9 steps) on 16 vCPUs, summing to 28 min."]}}